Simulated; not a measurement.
{"property": "binding of a point defect to a dislocation", "host": "BAs", "host_structure": "zinc-blende", "dislocation": "90° Shockley partial", "burgers_vector": "1/6⟨112⟩, 1.95 Å long", "line": "⟨110⟩", "glide_plane": "{111}", "core": "B core", "form": "glide set, with the double-period reconstruction", "defect": "Be in place of B", "series": ["Substitutes for B, and its vacancy, at the 90° Shockley partial (B core; double period) in BAs, by defect", "Be in place of B at the dislocations of BAs, by dislocation"], "definition": "The defect's energy in the perfect crystal less that at its best place found at the core, each over the same cell without it, so that a positive value means attraction. The defect is defined by the atoms added and removed, and may take any shape. The main value has the Fermi level at the middle of each method's own gap, and on each side the charge that HSE06 makes stable there, among those found. The cores' own bands keep their filling.", "cell": "A periodic cell of 576 atoms, 13.5 Å long along the line, has two straight dislocations of opposite sign, joined by a ribbon of intrinsic stacking fault. Each lies 17 Å from the nearest other, and the cell was strained to cancel its mean stress, except along the line. The two cores are chemically unlike, and can carry opposite charges, which shifts each one's electrostatic potential. One dislocation takes the defect.", "method": "Plane-wave PAW DFT in our DFT code, at 0 K, with no vibrations or spin–orbit coupling. Every run has a cutoff of 330 eV (the middle of its fade, and below the program's default for many elements), with our DFT code's larger frozen core for As, and Gaussian smearing of 0.01 eV. r²SCAN relaxed the structures, at its own lattice. The values in HSE06 and a dielectric-dependent r²SCAN hybrid (10.7% exact exchange, which is 1/ε∞ in r²SCAN) are single points on those. Each supercell's energy follows our DFT code's search for lower electronic states, magnetic ones included. The reference is a perfect supercell of 576 atoms with the same length along the line. Forces are under 0.02 eV/Å, at the k-point (¼, ¼, ¼). Charged cells have Kumagai and Oba's correction, with r²SCAN's static permittivity (a mean of 9.4), and the two cells are aligned by the potential at the atoms farthest from the cores. A charge counts only where our own test finds its carriers bound to the defect, and not spread through the cell or along a core. A carrier that only a hybrid's own relaxation would trap is missed.", "search": "At the core the learned potential PET-MAD made 66 relaxations, from unlike sites and from random leaps. At each charge of the main search another learned potential relaxed 46 starts. DFT relaxed 19 structures: the lowest of those and some sites picked for their strain or bonding, and at other charges its own lowest and some with a bond opened. The perfect crystal was searched likewise, with 3 in DFT.", "known_errors": "This kind of calculation missed its small check against measurements. In Si, r²SCAN binds neutral O 44% and neutral B 90% more strongly than measured, and neutral Au 53% more weakly, though measurements average over sites. A weaker check of sites, mostly against images of nitride alloys, passed with 9 of 10: in eight cases in GaN, AlN and diamond (four from one experiment) r²SCAN puts the solute on the observed side of the core, as its size alone would, and in GaN it picks the dislocation that gathers more Al, but not the one that gathers more Mg. Binding energies in other hosts, and the charge levels, are unchecked. In 15 repeats, a cell with 1.8 times the atoms changed r²SCAN's binding by 0.025 eV (3%) on average, and by up to 0.08 eV (20%) for a charged dopant in GaAs. In 5, a longer line changed it by 0.016 eV (1%) on average. In 29 random cases, two searches from different seeds, one twice as wide and neither with exchanges of atoms, gave main values within 0.05 eV in 25. For a vacancy and an interstitial in SiC they differed by 0.6 and 0.7 eV (19 and 66%). In 6 cases the energy at some charge differed by over 0.1 eV, so the other charges and the levels are less sure. On 67 bindings in 14 semiconductors, r²SCAN in VASP differed by 0.024 eV (2%) on average, and at most by 0.18 eV (43%), for Cu in InP. That leaves out five in which VASP ended in another spin state, and those in which it gave no value. In 58 tests of r²SCAN, PBEsol and RPBE on small cells, these settings gave forces within 0.5% of those at 600 eV with the default cores.", "doubts": ["A charged defect's binding here includes the electrostatic potential of a charged line, which depends on the distance to the other core, and in a real crystal on its screening.", "Some of these results are doubtful; see the notes after them."], "charge": {"at_the_core": -1, "in_the_perfect_crystal": -1}, "binding_energy_eV": {"r²SCAN": 0.19, "HSE06": 0.17, "dielectric-dependent r²SCAN hybrid": 0.18}, "agreement": "All find attraction. They span 0.02 eV, or 11% of their mean size.", "by_charge": {"+3": {"r²SCAN at the core": "leaves holes in a band", "r²SCAN in the perfect crystal": "not calculated"}, "+2": {"r²SCAN at the core": "leaves holes in a band", "r²SCAN in the perfect crystal": "not calculated"}, "+1": {"r²SCAN at the core": "4 As at 2.16–2.30 Å, 0.0 μB, but not stable while the clean core is neutral, so the core itself may hold these carriers", "r²SCAN in the perfect crystal": "leaves holes in a band"}, "0": {"r²SCAN at the core": "4 As at 2.17–2.26 Å, 1.0 μB", "r²SCAN in the perfect crystal": "leaves holes in a band"}, "−1": {"r²SCAN at the core": "4 As at 2.17–2.23 Å, 0.0 μB", "r²SCAN in the perfect crystal": "4 As at 2.13 Å, 0.0 μB", "binding_eV": {"r²SCAN": 0.19, "HSE06": 0.17}}}, "charge_levels": {"about": "Transitions between the charges that count, in eV above the perfect crystal's valence edge, so with no shallow, hydrogen-like ones. HSE06 has only the charges that r²SCAN makes stable, or nearly so, in or near its gap, at the core or in the crystal. The core's are given only within the window in which the clean core stays neutral, as judged by the clean array's bands and by opening a bond to trap two carriers.", "r²SCAN": {"crystal's_gap": 1.4, "in_the_perfect_crystal": "none found", "window": [0.11, 0.54], "at_the_core": {"0/−1": 0.32}, "binding_eV_with_the_Fermi_level_at_the_window's_ends": [0.39, 0.19]}, "HSE06": {"crystal's_gap": 1.84, "in_the_perfect_crystal": "none found", "window": [0.13, 0.98], "at_the_core": {"0/−1": 0.48}, "binding_eV_with_the_Fermi_level_at_the_window's_ends": [0.54, 0.17]}}, "by_place": {"about": "r²SCAN's binding at each unlike place that it relaxed, with the charge −1 there and in the perfect crystal. It leaves out 1 where the defect didn't hold that charge or the other dislocation changed, which may be lower.", "columns": ["x from the core's middle (Å)", "y", "the clean site's volume (% over the crystal's)", "nearest atoms", "binding (eV)"], "rows": [[-0.1, -2.7, 7.9, "4 As at 2.17–2.23 Å", 0.19], [0.1, -2.7, 6.9, "4 As at 2.13–2.26 Å", 0.09], [3.1, -2.7, 4.3, "4 As at 2.13–2.24 Å", 0.09], [7.9, -8.4, 0.3, "4 As at 2.13–2.14 Å", 0.02, "between the dislocations"], [1.9, 2.9, -7.7, "4 As at 2.07–2.11 Å", -1.02]]}, "structures_in_r²SCAN": {"about": "Of the main states. Atoms are given in Å from the guest, with z along the line, and at the core y normal to {111}. The crystal's nearest neighbours are 2.07 Å apart. A Löwdin charge depends on its basis, and suits only a comparison of the two places.", "clean_core": {"period_ang": 6.77, "in_6.77_ang_of_line": {"rings_of_3_4_5_or_7_atoms": {"5": 4, "7": 8}, "atoms_without_their_four_usual_neighbours": {"B bonded to 3 As and 1 B": 4}}, "shortest_and_longest_bonds_ang": {"B–As": [2.0, 2.22], "B–B": [1.79, 1.79]}, "least_and_greatest_bond_angle_deg": [91, 134]}, "at_the_core": {"ang_from_the_core's_middle": 2.7, "side": "away from the extra half-plane (stretched)", "clean_site's_Voronoi_volume_percent_over_the_crystal's": 7.9, "clean_site's_neighbours": {"As": 4}, "electron's_potential_energy_at_the_clean_site_over_the_far_atoms'_eV": 0.03, "nearest_atoms": "4 As at 2.17–2.23 Å", "ang_off_its_site": 0.04, "host_atoms_that_moved_over_0.3_bonds": 0, "Lowdin_charge_e": 1.38, "moment_added_to_the_cell_muB": 0.0, "charge_correction_eV": 0.09, "atoms": ["Be 0.00 0.00 0.00", "As -2.03 -0.77 0.10", "As 1.19 -0.71 -1.68", "As -0.54 2.10 -0.31", "As 1.21 -0.73 1.72", "B 0.76 2.88 1.05", "B 0.27 0.00 3.39", "B 0.27 0.01 -3.40", "B -3.03 -0.06 -1.59", "B 1.13 -2.81 -1.63", "B -1.93 -2.86 0.10", "B -3.00 -0.06 1.81", "B 1.14 -2.82 1.76", "B 3.20 -0.05 -1.59", "B -2.44 2.75 0.15", "B 3.25 -0.06 1.79"]}, "in_the_perfect_crystal": {"nearest_atoms": "4 As at 2.13 Å", "ang_off_its_site": 0.0, "host_atoms_that_moved_over_0.3_bonds": 0, "Lowdin_charge_e": 1.38, "moment_added_to_the_cell_muB": 0.0, "charge_correction_eV": 0.09, "atoms": ["Be 0.00 0.00 0.00", "As 1.01 -0.71 1.74", "As 1.01 -0.71 -1.74", "As -2.01 -0.71 0.00", "As 0.00 2.13 0.00", "B 0.02 -0.01 3.40", "B 0.02 -0.01 -3.40", "B -1.98 -2.77 0.00", "B -2.96 -0.01 -1.69", "B -2.96 -0.01 1.69", "B -0.98 2.79 -1.69", "B 1.95 2.79 0.00", "B -0.98 2.79 1.69", "B 2.94 -0.01 -1.71", "B 0.99 -2.77 -1.71", "B 0.99 -2.77 1.71", "B 2.94 -0.01 1.71"]}}, "notes_on_the_results": {"doubts": ["In r²SCAN the clean cell would itself take up charge at that Fermi level, so the neutral line isn't the true reference there."]}, "run_times": ["r²SCAN relaxation of the host alone in the dipole's cell, with a search for lower electronic states, in our DFT code (576 atoms): 20 s on one H100.", "a search of a defect's sites and shapes, with the learned potential PET-MAD, 2 runs (576 atoms): 179 to 366 s each on 16 vCPUs (AMD EPYC, AMD EPYC 9755).", "r²SCAN relaxation of the defect in the dipole's cell, with a search for lower electronic states, in our DFT code, 19 runs (576 atoms): 21 to 102 s each on one H100.", "relaxations with a learned potential, and not DFT, 8 runs (576 atoms): 4 to 9 s each on one shared H100.", "HSE06 single point of the defect in the dipole's cell, with a search for lower electronic states, in our DFT code, 3 runs (576 atoms): 35 to 54 s each on one H100.", "HSE06 single point of the host alone in the dipole's cell, with a search for lower electronic states, in our DFT code (576 atoms): 34 s on one H100.", "r²SCAN relaxation of carriers that the clean core traps, in the dipole's cell, with a search for lower electronic states, in our DFT code, 2 runs (576 atoms): 23 to 40 s each on one H100.", "dielectric-dependent r²SCAN hybrid single point of the defect in the dipole's cell, with a search for lower electronic states, in our DFT code (576 atoms): 45 s on one H100.", "dielectric-dependent r²SCAN hybrid single point of the host alone in the dipole's cell, with a search for lower electronic states, in our DFT code (576 atoms): 42 s on one H100.", "r²SCAN relaxation of the host alone in the perfect supercell, with a search for lower electronic states, in our DFT code (576 atoms): 20 s on one H100.", "r²SCAN relaxation of the defect in the perfect supercell, with a search for lower electronic states, in our DFT code, 3 runs (576 atoms): 22 to 42 s each on one H100.", "HSE06 single point of the defect in the perfect supercell, with a search for lower electronic states, in our DFT code (576 atoms): 38 s on one H100.", "HSE06 single point of the host alone in the perfect supercell, with a search for lower electronic states, in our DFT code (576 atoms): 38 s on one H100.", "dielectric-dependent r²SCAN hybrid single point of the defect in the perfect supercell, with a search for lower electronic states, in our DFT code (576 atoms): 51 s on one H100.", "dielectric-dependent r²SCAN hybrid single point of the host alone in the perfect supercell, with a search for lower electronic states, in our DFT code (576 atoms): 47 s on one H100."]}